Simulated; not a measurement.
{"formula": "CsOH", "space_group": "Pnma", "property": "point defect", "of": {"defect": "S on O's site"}, "method": {"name": "r²SCAN supercell at one k-point, searched from several starting structures in PBEsol, relaxed in VASP, given its energies by single points in our DFT code, corrected for its size, and set against HSE06's band edges", "program": "VASP 6.6.1 for the supercells' structures, with our DFT code for their energies, our DFT code for the band edges and the permittivity, and pydefect 0.10.1 for the correction", "known_error": "This sort of defect wasn't checked systematically, but donors' levels deeper than 0.1 eV were 0.4 eV from measured ones on average, and anion vacancies' 0.6 eV; formation energies were 0.5 eV off for Schottky and Frenkel pairs, nearly all in halides, and a like calculation of neutral oxygen vacancies was 0.8 eV off. All those tests but the oxygen vacancies' had VASP's energies for the supercells, and not our DFT code's. The cells weren't relaxed again in our DFT code, which would usually change the energies only slightly. A capture's relaxation and emission peak are more sensitive to that."}, "notes": ["Charges from +2 to −2 were calculated, in a supercell of 60 atoms whose images lie 9.8 Å apart. There, at one mean-value k-point, away from Γ, VASP relaxed 16 defect structures with PBEsol, and then, with r²SCAN, the best at each charge that the defect held. A relaxation stops, often at its first step in the second functional, once it is predicted to gain under 4 meV more in the first or 8 meV in the second, and that gain is counted. One that runs out of steps may have up to 50 meV left. The size correction (after Kumagai and Oba) uses a static permittivity of 10.5 to 12.3 by axis.", "An electron that might trap itself beside it wasn't sought. Only the nearest neighbours are listed, so longer bonds may be left out. HSE06 often makes so wide a gap too narrow, by a few tenths of an eV or, in the widest, by over 2 eV, so levels may lie further from one edge or both than is given, and one just inside the true gap may be missed. The edges' error also passes into the formation energies of charged states, and of those with a shallow or localised carrier.", "The remaining notes are on the crystal's structure and ground state.", "The gap in r²SCAN is typically 20 to 30% too narrow, by our tests."], "caution": "Some of these results are doubtful; see the notes after them.", "structure": {"cell": {"a": 4.502, "b": 4.332, "c": 11.414}, "sites": [["Cs", "4c", 0.2466, 0.25, 0.1117], ["O", "4c", 0.222, 0.25, 0.844], ["H", "4c", 0.377, 0.25, 0.7849]], "relaxed_in": "r²SCAN", "starting_structure": "a calculated one from the Materials Cloud three-dimensional crystals database, as copied in the data set Massive Atomic Diversity"}, "values": {"host_band_gap_eV": 5.43, "stable_charges": [2, 0], "further_charges_may_be_stable": true, "transition_levels": [{"charges": "+2/0", "above_valence_band_eV": 1.44, "below_conduction_band_eV": 3.98}], "formation_energy_with_fermi_level_at_valence_band_top_eV": {"+2": null, "+1": -0.55, "0": 0.84}, "formation_energy_with_fermi_level_in_mid_gap_eV": 0.84, "growth_for_these_energies": {"favours_the_defect": "most", "chemical_potentials_from_elements_at_0_K_eV": {"S": -1.98, "O": -2.66}, "in_equilibrium_with": ["H₂ gas at 1000 K and 1 bar", "solid Cs₂S from the Materials Project", "solid Cs₂SO₄ from the Materials Project"]}}, "ground_state": {"method": "r²SCAN", "program": "our DFT code", "energy_above_hull_meV_per_atom": 0, "magnetic_order": "none"}, "notes_on_the_results": {"notes": ["Aligned by the mean electrostatic potential, HSE06's valence-band top lies 0.82 eV below r²SCAN's, and its conduction-band bottom 0.08 eV above r²SCAN's, whose gap is 4.52 eV with the supercell's settings. Unless it is said below, a deep level stays put while those edges move, so its depth changes by that edge's shift.", "The formation energies and levels are from single points in our DFT code with r²SCAN, at the same k-point, on the structures that VASP relaxed: the perfect cell's and the defect's at charges of +2, +1, 0 and −2. The elements' energies are our DFT code's too, as the chemical potentials are. The structures, the spins, the orbitals that decide which states count and the relaxation that follows a capture are VASP's. So are r²SCAN's own gap and band edges above.", "The level (+2/0) takes more than one electron at once, but there the charge +1 lies 0.06 eV higher, so near that a negative U isn't shown.", "At a charge of 0, it has 2 H at 2.05 to 2.33 Å, where O had 2 H at 0.97 to 2.14 Å, and one H atom has moved 1.3 Å away from the defect's site. At a charge of +2, it has 1 O at 1.78 Å, where O had 1 H at 0.97 Å (of which 1 H is now 2.40 Å away), and lies 0.5 Å off the site, and one H atom has moved 1.5 Å away from the defect's site.", "With the Fermi level at the valence-band top, the formation energy is 12.94 eV at a charge of −2. By these runs that charge is never stable, and in a larger cell the defect may not keep it.", "H₂ and O₂ are taken as no richer than at 1000 K and 1 bar, and all else is at 0 K. With the Fermi level near enough to the valence-band top its energy is below zero, so it would form until it had pushed the Fermi level back.", "With two or more holes, this defect may have a lower structure than the search found, since the atoms around it can then bond or move in more ways than were tried. So the values that this is likeliest to change aren't given, and the others are for the structures that were found."]}, "run_times": {"this_property": ["Our DFT code, r²SCAN single point (12 atoms, 48 k-points): 8 s on 4 vCPUs (Intel Xeon).", "Our DFT code, HSE06 single point with band energies (12 atoms, 24 k-points, bands at 1 k-point): 27 s on 16 vCPUs (AMD EPYC).", "Our DFT code, r²SCAN single point with band energies (12 atoms, 96 k-points, bands at 4 k-points): 14 s on 4 vCPUs (Intel Xeon).", "Our DFT code, r²SCAN DFPT Γ-point phonons, permittivity and Born charges with their ground state (12 atoms, 48 k-points, further k-points of its own for the field's response): 19 s on 16 vCPUs (AMD EPYC).", "pydefect, finite-size charge corrections, 18 runs: 2 to 4 s each on 4 vCPUs (Intel Xeon), summing to 39 s.", "Our DFT code, r²SCAN single point, 5 runs (60 atoms, 1 k-point): from 17 s to 1.8 min (spin-polarised, charged cell) on 4 vCPUs (Intel Xeon), summing to 3.0 min.", "Its runs, timed or not, include those on the perfect crystal, and any on an element, but not those behind its hull of competing phases."]}}